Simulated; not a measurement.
{"formula": "Mg3Sb2", "space_group": "P-3m1", "property": "point defect", "of": {"defect": "Te on Sb's site"}, "method": {"name": "r²SCAN+rVV10 supercell at one k-point, searched from several starting structures in PBEsol, corrected for its size, and set against HSE06's band edges", "program": "VASP 6.6.1, with our DFT code for the band edges and the permittivity, and pydefect 0.10.1 for the correction", "known_error": "Twenty donors' levels were 0.15 eV from measured ones on average, but the seven deeper than 0.1 eV were 0.4 off and the worst 1.4; formation energies were 0.5 eV off for Schottky and Frenkel pairs, nearly all in halides, and a like calculation of neutral oxygen vacancies was 0.8 eV off."}, "notes": ["Charges from +1 to −1 were calculated, in a supercell of 50 atoms whose images lie 10.7 Å apart. There, at one mean-value k-point, away from Γ, VASP relaxed ten defect structures with PBEsol, and then, with r²SCAN+rVV10, the best at each charge that the defect held. A relaxation stops, often at its first step in the second functional, once it is predicted to gain under 4 meV more in the first or 8 meV in the second, and that gain is counted. One that runs out of steps may have up to 50 meV left. The size correction (after Kumagai and Oba) uses a static permittivity of 25 to 27 by axis.", "Only the nearest neighbours are listed, so longer bonds may be left out.", "The remaining notes are on the crystal's structure and ground state.", "A real form can lie above another if it is made at high pressure or temperature. DFT can also misrank two forms, as r²SCAN puts rutile above anatase, and hcp Co above bcc.", "Without spin–orbit coupling, a narrow gap in r²SCAN+rVV10 of a compound of Sb, Te, Hg or Tl can be too wide as well as too narrow.", "With spin–orbit coupling a gap in r²SCAN+rVV10 is usually too narrow, so it needn't be nearer the real one than the gap without."], "caution": "Some of these results are doubtful; see the notes after them.", "values": {"host_band_gap_eV": 0.62, "stable_charges": [1, 0], "transition_levels": [{"charges": "+1/0", "above_valence_band_eV": 0.62, "below_conduction_band_eV": 0.0, "kind": "shallow donor"}], "formation_energy_with_fermi_level_at_valence_band_top_eV": {"+1": -0.16, "0": 0.46}, "formation_energy_with_fermi_level_in_mid_gap_eV": 0.15, "growth_for_these_energies": {"favours_the_defect": "most", "chemical_potentials_from_elements_at_0_K_eV": {"Te": -2.06, "Sb": -1.22}, "in_equilibrium_with": ["elemental Mg", "solid MgTe from the Materials Project"]}}, "structure": {"cell": {"a": 4.554, "c": 7.216}, "sites": [["Mg", "1a", 0, 0, 0], ["Mg", "2d", "1/3", "2/3", 0.3666], ["Sb", "2d", "1/3", "2/3", 0.7721]], "relaxed_in": "r²SCAN+rVV10", "starting_structure": "a measured one from the Crystallography Open Database"}, "ground_state": {"method": "r²SCAN+rVV10", "program": "our DFT code", "energy_above_hull_meV_per_atom": 7, "magnetic_order": "none"}, "notes_on_the_results": {"notes": ["Aligned by the mean electrostatic potential, HSE06's valence-band top lies 0.16 eV below r²SCAN+rVV10's, and its conduction-band bottom 0.06 eV below r²SCAN+rVV10's, whose gap is 0.52 eV with the supercell's settings. These values leave out spin–orbit coupling, which narrows the ground state's gap by 0.12 eV. Unless it is said below, a deep level stays put while those edges move, so its depth changes by that edge's shift.", "The level (+1/0) is shallow: no deeper state of its electron was found by a search that began in PBEsol, and a hydrogen-like model with a calculated band mass of 0.22 free-electron masses binds it by under 0.01 eV.", "At a charge of +1, it has 7 Mg at 2.84 to 3.33 Å, where Sb had 7 Mg at 2.81 to 3.10 Å.", "At a charge of −1 the extra electrons spread widely from each of the search's usual starting structures that settled in PBEsol, whose conduction band lies too low. So four distorted starting structures were relaxed again at a k-point where that band lies 0.35 eV higher. None gave a settled structure with those electrons localised in the gap. A DX centre isn't ruled out.", "With the Fermi level less than 0.16 eV above the valence-band top its energy is below zero, so it would form until it had pushed the Fermi level back.", "The remaining notes are on the crystal's structure and ground state.", "The crystal lies 7 meV per atom above another structure of this formula, one from the Materials Project in space group Ia-3."]}, "run_times": {"this_property": ["Our DFT code, r²SCAN single point, 2 runs (5 atoms): 3 s (100 k-points) and 4 s (320 k-points) on 4 vCPUs (AMD EPYC).", "Our DFT code, r²SCAN single point with band energies, 4 runs (5 atoms): from 4 s (240 k-points, bands at 12 k-points) to 7 s (240 k-points, bands at 118 k-points) on 4 vCPUs (AMD EPYC), summing to 23 s.", "Our DFT code, HSE06 single point with band energies (5 atoms, 144 k-points, bands at 2 k-points): 33 s on 16 vCPUs (AMD EPYC).", "Our DFT code, r²SCAN DFPT Γ-point phonons, permittivity and Born charges with their ground state (5 atoms, 144 k-points, 1,152-point k-mesh for the density and further k-points of its own for the field's response): 46 s on 16 vCPUs (AMD EPYC).", "pydefect, finite-size charge corrections, 9 runs: 2 to 3 s each on 4 vCPUs (AMD EPYC), summing to 20 s.", "Its runs, timed or not, include those on the perfect crystal, and any on an element, but not those behind its hull of competing phases."]}}